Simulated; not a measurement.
{"formula": "NiPt5Se12", "space_group": "C2/m", "property": "orbital make-up of the electronic states", "method": {"name": "r²SCAN+rVV10, with Löwdin's projections of the states", "program": "our DFT code", "known_error": "In our tests on 61 crystals, our DFT code and VASP agreed within 0.05 eV on a centre and 1 point on a share nine times in ten, but another choice of orbitals often changes a share by 10 to 60% of itself, and typically moves a centre by 0.1 eV, or by 0.3 for an early metal's d and 0.7 for a metal's p."}, "notes": ["Our DFT code projects the states on free atoms' orbitals, made orthogonal by Löwdin's method, and our own script averages over energy, so counts and shares are approximate.", "A shell's centre is the mean energy of the middle 80% of its filled states, over all its element's atoms, and its marks are the means around their 10% and 90% points. Its count includes its share of the bonds, so a formally empty shell has one too.", "Energies are from the Fermi level, and states are counted down to −12 eV, or −17 for Se 4p. A shell may have gaps between its marks, so its centre is a mean and needn't be a level. Weight in a distant band can pull a mark far out, and the centre too.", "Densities of states are of both spins, and are converged to about 5%, except beside narrow peaks and in dips. Those at the Fermi level are averaged over about 0.1 eV, so beside a steep edge they take in its tail.", "The rest of the states lies in shells that aren't named, such as most elements' outer s, or in no orbital, as between the atoms. Most metals' empty p shells aren't projected on, so their neighbours' counts and shares take in part of that weight.", "These states are calculated without spin–orbit coupling, which would split Pt 5d and Se 4p."], "caution": "The crystal's structure or ground state is in some doubt; see the notes after the results.", "structure": {"cell": {"a": 6.367, "b": 11.029, "c": 11.198, "beta": 100.89}, "sites": [["Ni", "2a", 0, 0, 0], ["Pt", "2d", 0, 0.5, 0.5], ["Pt", "4g", 0, 0.3334, 0], ["Pt", "4h", 0, 0.1667, 0.5], ["Se", "4i", 0.1266, 0, 0.3797], ["Se", "4i", 0.2828, 0, 0.8841], ["Se", "8j", 0.1993, 0.1607, 0.116], ["Se", "8j", 0.1265, 0.3334, 0.3788]], "relaxed_in": "r²SCAN+rVV10", "starting_structure": "a calculated one from the Alexandria database"}, "values": {"filled_shells": {"Ni 3d": {"electrons_per_atom": 8.6, "centre_eV": -3.09, "lower_mark_eV": -4.7, "upper_mark_eV": -2.0}, "Pt 5d": {"electrons_per_atom": 8.4, "centre_eV": -4.48, "lower_mark_eV": -6.3, "upper_mark_eV": -2.3}, "Se 4p": {"electrons_per_atom": 4.3, "centre_eV": -3.86, "lower_mark_eV": -6.6, "upper_mark_eV": -1.3}}, "states_at_the_fermi_level_per_eV_per_atom": 0.11, "mean_states_per_eV_per_atom_in_ranges_from_the_fermi_level": {"−1.5 to 0 eV": 0.32, "−0.3 to 0 eV": 0.077, "0 to 0.3 eV": 0.41, "0 to 1.5 eV": 0.57}, "shares_at_the_fermi_level_percent": {"Se 4p": 63, "Ni 3d": 19, "Pt 5d": 13, "the rest": 5}, "states_at_the_fermi_level_per_eV_per_atom_of_its_element": {"Ni 3d": 0.37, "Pt 5d": 0.049, "Se 4p": 0.1}}, "ground_state": {"method": "r²SCAN+rVV10", "program": "our DFT code", "energy_above_hull_meV_per_atom": 13, "magnetic_order": "none"}, "notes_on_the_results": {"notes": ["Within 1.5 eV of the Fermi level the density of states, per eV and atom and averaged over about 0.1 eV, is highest (1.03) at +1.45 eV. Within 1.5 eV of the Fermi level it is lowest (0.070) at −0.10 eV.", "The remaining notes are on the crystal's structure and ground state.", "The ground state's bands, in r²SCAN+rVV10, touch or overlap only slightly, and that functional can close a real gap."]}, "run_times": {"this_property": ["Our DFT code, r²SCAN+rVV10 single point with density of states (18 atoms, 196 k-points, 864-point k-mesh for the density of states): 1.7 min on 16 vCPUs (AMD EPYC)."]}}